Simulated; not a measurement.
{"formula": "Ge", "space_group": "P6_3/mmc", "property": "point defect", "of": {"defect": "In on Ge's site"}, "method": {"name": "r²SCAN supercell at one k-point, searched from several starting structures in PBEsol, corrected for its size, and set against HSE06's band edges", "program": "VASP 6.6.1, with our DFT code for the band edges and the permittivity, and pydefect 0.10.1 for the correction", "known_error": "Twenty-four acceptors' levels were 0.26 eV from measured ones on average, and mostly too deep; formation energies were 0.5 eV off for Schottky and Frenkel pairs, nearly all in halides, and a like calculation of neutral oxygen vacancies was 0.8 eV off; those tests had no host whose gap r²SCAN closes."}, "notes": ["Only the nearest neighbours are listed, so longer bonds may be left out."], "caution": "Some of these results are doubtful; see the notes after them.", "structure": {"cell": {"a": 3.996, "c": 6.603}, "sites": [["Ge", "4f", "1/3", "2/3", 0.063]], "relaxed_in": "r²SCAN", "starting_structure": "a calculated one from the Materials Project"}, "values": {"host_band_gap_eV": 0.39, "stable_charges": [0, -1], "transition_levels": [{"charges": "0/-1", "above_valence_band_eV": 0.02, "below_conduction_band_eV": 0.37, "kind": "shallow acceptor"}], "formation_energy_with_fermi_level_at_valence_band_top_eV": {"0": 0.58, "-1": 0.59}, "formation_energy_with_fermi_level_in_mid_gap_eV": 0.4, "growth_for_these_energies": {"favours_the_defect": "most", "chemical_potentials_from_elements_at_0_K_eV": {"In": 0.0, "Ge": 0.0}, "in_equilibrium_with": ["the phases into which the crystal would decompose, in its place", "elemental In"]}}, "measured": ["Measured on Ge (diamond, Fd-3m): defect level above the valence band 0.0112 eV (for In, acceptor).", "Measured on Ge (Fd-3m): defect level above the valence band 0.0112 eV (for In, acceptor, ionization energy).", "Measured on Ge (diamond, Fd-3m): defect level above the valence band 0.011 eV (for In, acceptor).", "Measured on Ge (phase not stated): defect level above the valence band 0.0112 eV (for In, 50 to 100 K, acceptor, electrical measurement).", "Measured on Ge (Fd-3m): defect level above the valence band 0.01 eV (for In, acceptor).", "Measured on Ge (Fd-3m): defect level above the valence band 11.4 meV (for In, acceptor, ground state)."], "ground_state": {"method": "r²SCAN", "program": "our DFT code", "energy_above_hull_meV_per_atom": 16, "magnetic_order": "none"}, "notes_on_the_results": {"notes": ["Charges from +1 to −1 were calculated, in a supercell of 48 atoms whose images lie 10.4 Å apart. There, at one mean-value k-point, away from Γ, VASP relaxed six defect structures with PBEsol, and then, with r²SCAN, the best at each charge that the defect held. A relaxation stops, often at its first step in the second functional, once it is predicted to gain under 4 meV more in the first or 8 meV in the second, and that gain is counted. One that runs out of steps may have up to 50 meV left. The size correction (after Kumagai and Oba) uses a static permittivity of 13.9 to 15.6 by axis, from our DFT code's perturbation theory with r²SCAN. That functional gives this crystal a direct gap of only 0.10 eV, so the permittivity is a rough one, from a coarse k-mesh that avoids the points of high symmetry.", "Aligned by the mean electrostatic potential, HSE06's valence-band top lies 0.11 eV below r²SCAN's, and its conduction-band bottom 0.17 eV above r²SCAN's, whose gap is 0.11 eV with the supercell's settings. Unless it is said below, a deep level stays put while those edges move, so its depth changes by that edge's shift.", "The level (0/−1) is shallow: no deeper state of its hole was found by a search that began in PBEsol, and a hydrogen-like model with a calculated band mass of 0.28 free-electron masses binds it by roughly 0.018 eV.", "At a charge of −1, it has 4 Ge at 2.56 Å, where Ge had 4 Ge at 2.46 Å.", "These energies put the crystal 16 meV per atom above its competing phases of other formulas, which is within the functional's error, so it is taken as level with them, which narrows the chemical potentials' range or fixes them.", "The remaining notes are on the crystal's structure and ground state.", "Another structure of this formula, a measured one (COD 9011999) in space group Fd-3m, lies 15 meV per atom below the crystal.", "In r²SCAN, a gap as narrow as this crystal's is often half the real one, or less."]}, "run_times": {"this_property": ["Our DFT code, r²SCAN single point, 2 runs (4 atoms): 5 s (144 k-points) and 12 s (2,890 k-points) on 4 vCPUs (AMD EPYC).", "Our DFT code, HSE06 single point with band energies, 3 runs (4 atoms, 196 k-points): from 17 s (bands at 1 k-point) to 19 s (bands at 3 k-points) on 16 vCPUs (AMD EPYC), summing to 55 s.", "Our DFT code, r²SCAN single point with band energies (4 atoms, 320 k-points, bands at 4 k-points): 4 s on 4 vCPUs (AMD EPYC).", "Our DFT code, r²SCAN DFPT permittivity and Born charges with their ground state (4 atoms, 144 k-points): 2.2 min on 4 vCPUs (AMD EPYC).", "Our DFT code, r²SCAN DFPT Γ-point phonons with their ground state (4 atoms, 144 k-points): 3.0 min on 4 vCPUs (AMD EPYC).", "pydefect, finite-size charge corrections, 5 runs: 2 s each on 4 vCPUs (AMD EPYC), summing to 10 s.", "Its runs, timed or not, include those on the perfect crystal, and any on an element, but not those behind its hull of competing phases."]}}